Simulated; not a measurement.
{"formula": "La2SbN", "space_group": "P4/nmm", "property": "surface energy and work function", "of": {"face": "(1 0 1)", "termination": "Sb, with La at 1.27 Å beneath it as cut"}, "method": {"name": "r²SCAN+rVV10 on a slab", "program": "dft", "known_error": "In our r²SCAN tests, work functions were 0.2 eV too low on average and up to 0.7 (37 faces of 16 crystals), and five elements' mean surface energies within 21% of measurement; compounds' are untested."}, "notes": ["The surface stress is rough: in our test on one face of a metal, it went from 0.8 to 1.9 N/m with the mesh and the thickness.", "The cut isn't flat, but goes round some atoms.", "The cut breaks 15.9 La–Sb (3.39 to 3.69 Å), 7.9 La–La (3.38 to 3.92 Å) and 4.0 La–N (2.53 Å) bonds per nm², for the two new faces together.", "The slab is bare and stoichiometric. A learned potential (PET-OMat) chose its cut and starting positions, from which r²SCAN+rVV10 relaxed it. A reconstruction may have been missed, and no other thickness was tried.", "The values leave out spin–orbit coupling."], "caution": "Some of these results are doubtful; see the notes after them.", "structure": {"origin_choice": 2, "cell": {"a": 4.775, "c": 9.41}, "sites": [["La", "2a", 0.75, 0.25, 0], ["La", "2c", 0.25, 0.25, 0.3309], ["Sb", "2c", 0.25, 0.25, 0.7009], ["N", "2c", 0.25, 0.25, 0.0902]], "relaxed_in": "r²SCAN+rVV10", "starting_structure": "a calculated one, made by putting other elements into a structure from the Materials Project or the Crystallography Open Database and relaxing it with the learned potential PET-OMat", "slab": {"atoms": 24, "thickness_A": 12.8, "surface_cell": {"a": 4.78, "b": 10.55, "gamma": 90.0}}}, "values": {"surface_energy_J_per_m2": 1.2, "work_function_eV": null, "tensile_surface_stress_averaged_over_directions_N_per_m": 1.0, "outer_atoms_move_out_from_slab_middle_A": {"Sb": -0.12}}, "ground_state": {"method": "r²SCAN+rVV10", "program": "dft", "energy_above_hull_meV_per_atom": 0, "magnetic_order": "none"}, "notes_on_the_results": {"notes": ["The crystal has next to no gap, but the slab has one of 0.53 eV, and its Fermi level is taken at the middle of that. So its levels are unreliable, and aren't given as values.", "Another cut of this face gives 1.12 J/m².", "The remaining notes are on the crystal's structure and ground state.", "The ground state's bands, in r²SCAN+rVV10, touch or overlap only slightly, and that functional can close a real gap."]}, "run_times": {"this_property": ["The learned potential PET-OMat, first guess at the structure, which DFT may not use (8 atoms): 7 s on 4 vCPUs (AMD EPYC).", "The learned potential PET-OMat, screening and relaxations of candidate slabs, 3 runs (at most 112 atoms): from 33 s (1 face) to 2.3 min (13 faces) on 16 vCPUs (AMD EPYC), summing to 3.5 min.", "r²SCAN+rVV10 relaxation in a fixed cell, 4 runs (cell with vacuum): from 22 s (16 atoms, 64 k-points, 5 steps) to 1.8 min (24 atoms, 32 k-points, 6 steps) on 16 vCPUs (Intel Xeon), summing to 5.3 min.", "r²SCAN+rVV10 single point, 7 runs: from 15 s (8 atoms, 1,008 k-points) to 82 s (24 atoms, 72 k-points, cell with vacuum) on 16 vCPUs (Intel Xeon), summing to 5.4 min.", "r²SCAN+rVV10 single point with band energies, 3 runs (24 atoms, 72 k-points, bands at 18 k-points, cell with vacuum): 52 to 87 s each on 16 vCPUs, summing to 3.2 min.", "Together these used 4.7 vCPU-hours.", "These runs were for 4 cuts of its faces together."]}}